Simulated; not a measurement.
{"formula": "Ti3V2Sb(PO4)6", "space_group": "R3", "property": "electric field gradients and quadrupole couplings", "method": {"name": "r²SCAN+U (U = 1.4 eV on Ti and 1 eV on V)", "program": "dft", "known_error": "In our tests on 74 crystals, none a known magnet or with a U, 83 quadrupole couplings lay typically 10% from the measured ones, but small ones can be far off, and in four salts with nearly degenerate d orbitals Fe's Mössbauer splittings were mostly 1.6 to 3 times too large."}, "notes": ["The gradients are for atoms at rest. Vzz is the tensor's principal value of largest size. A coupling is the size of eQVzz/h, for the isotope's tabulated quadrupole moment Q (Stone, IAEA, INDC(NDS)-0833, 2021). A site's number counts its element's sites in the structure's order.", "Spin–orbit coupling is left out, which can move the gradients at and beside Sb. In our tests it moved some heavy elements' by next to nothing, and Bi's in Bi₂Se₃ by over half.", "The gradients are those of the magnetic state, whose order, uneven filling of the orbitals or slight distortion can give a site a gradient or an asymmetry that the structure's symmetry forbids. Where it makes a site's atoms differ, the largest is given. An NQR line leaves out the hyperfine field of that order, which would split it.", "The remaining notes are on the crystal's structure and ground state.", "In our tests on oxides, the gap in r²SCAN with a U missed measured ones by 0.5 eV on average, and was about as often too wide as too narrow.", "r²SCAN+U can choose the wrong magnetic order, or give one to a crystal that really has none."], "caution": "The crystal's structure or ground state is in some doubt; see the notes after the results.", "structure": {"cell": {"a": 8.738, "c": 20.295}, "sites": [["Ti", "3a", 0, 0, 0], ["Ti", "3a", 0, 0, 0.2085], ["Ti", "3a", 0, 0, 0.5115], ["V", "3a", 0, 0, 0.3593], ["V", "3a", 0, 0, 0.8574], ["Sb", "3a", 0, 0, 0.7046], ["P", "9b", -0.0047, 0.3102, 0.6127], ["P", "9b", 0.006, 0.7035, 0.1061], ["O", "9b", -0.0052, 0.1628, 0.2759], ["O", "9b", 0.0175, 0.83, 0.7823], ["O", "9b", 0.0137, 0.818, 0.1648], ["O", "9b", 0.0852, 0.4104, 0.3487], ["O", "9b", 0.1596, 0.4738, 0.227], ["O", "9b", 0.1186, 0.6558, 0.7092], ["O", "9b", 0.1647, 0.484, 0.5967], ["O", "9b", 0.1684, 0.6762, 0.1076]], "relaxed_in": "r²SCAN+U (U = 1.4 eV on Ti and 1 eV on V)", "starting_structure": "a calculated one from the Materials Project"}, "values": {"sites": {"Ti1": {"Vzz_1e21_V_per_m2": -8.0, "asymmetry": 0.0, "isotope": "49Ti", "quadrupole_coupling_size_MHz": 47.8, "highest_NQR_line_MHz": 10.2}, "Ti2": {"Vzz_1e21_V_per_m2": 1.06, "asymmetry": 0.0, "isotope": "49Ti", "quadrupole_coupling_size_MHz": 6.36, "highest_NQR_line_MHz": 1.36}, "Ti3": {"Vzz_1e21_V_per_m2": -0.32, "asymmetry": 0.0, "isotope": "49Ti", "quadrupole_coupling_size_MHz": 1.9, "highest_NQR_line_MHz": 0.407}, "V1": {"Vzz_1e21_V_per_m2": -1.47, "asymmetry": 0.0, "isotope": "51V", "quadrupole_coupling_size_MHz": 1.85, "highest_NQR_line_MHz": 0.395}, "V2": {"Vzz_1e21_V_per_m2": -0.57, "asymmetry": 0.0, "isotope": "51V", "quadrupole_coupling_size_MHz": 0.712, "highest_NQR_line_MHz": 0.152}, "Sb": {"Vzz_1e21_V_per_m2": -2.82, "asymmetry": 0.0, "Vzz_axis": "along c", "isotope": "121Sb", "quadrupole_coupling_size_MHz": 37.0, "highest_NQR_line_MHz": 11.1}, "P1": {"Vzz_1e21_V_per_m2": -2.67, "asymmetry": 0.63}, "P2": {"Vzz_1e21_V_per_m2": -1.98, "asymmetry": 0.36}, "O1": {"Vzz_1e21_V_per_m2": 9.19, "asymmetry": 0.6, "isotope": "17O", "quadrupole_coupling_size_MHz": 5.69, "highest_NQR_line_MHz": 1.61}, "O2": {"Vzz_1e21_V_per_m2": 10.5, "asymmetry": 0.77, "isotope": "17O", "quadrupole_coupling_size_MHz": 6.53, "highest_NQR_line_MHz": 1.79}, "O3": {"Vzz_1e21_V_per_m2": 9.49, "asymmetry": 0.02, "isotope": "17O", "quadrupole_coupling_size_MHz": 5.87, "highest_NQR_line_MHz": 1.76}, "O4": {"Vzz_1e21_V_per_m2": 8.04, "asymmetry": 0.45, "isotope": "17O", "quadrupole_coupling_size_MHz": 4.98, "highest_NQR_line_MHz": 1.44}, "O5": {"Vzz_1e21_V_per_m2": 10.0, "asymmetry": 0.05, "isotope": "17O", "quadrupole_coupling_size_MHz": 6.21, "highest_NQR_line_MHz": 1.86}, "O6": {"Vzz_1e21_V_per_m2": 9.65, "asymmetry": 0.11, "isotope": "17O", "quadrupole_coupling_size_MHz": 5.97, "highest_NQR_line_MHz": 1.79}, "O7": {"Vzz_1e21_V_per_m2": 9.27, "asymmetry": 0.51, "isotope": "17O", "quadrupole_coupling_size_MHz": 5.74, "highest_NQR_line_MHz": 1.64}, "O8": {"Vzz_1e21_V_per_m2": 9.59, "asymmetry": 0.67, "isotope": "17O", "quadrupole_coupling_size_MHz": 5.93, "highest_NQR_line_MHz": 1.66}}}, "ground_state": {"method": "r²SCAN+U", "program": "dft", "energy_above_hull_meV_per_atom": 68, "magnetic_order": "ferrimagnetic", "kind_of_order_is_decided_in_this_method": false}, "notes_on_the_results": {"notes": ["By Löwdin's projections, Sb's p orbital along the axis of Vzz holds 0.56 electrons, and the two across it 0.51 each on average. These counts move charge from anions to cations, so they compare only between sites with like neighbours, and to about 0.03 electron. In our tests an imbalance of under 0.2 electron followed the gradient poorly.", "The remaining notes are on the crystal's structure and ground state.", "The crystal's relaxation moved far from the starting structure.", "The magnetic order is undecided, since the lowest states are too close to rank with confidence.", "The electrons with a U may settle in several states, and this is the lowest that a search found in this cell."]}, "run_times": {"this_property": ["r²SCAN+U single point with electric field gradients (36 atoms, 98 k-points, spin-polarised): 56 s on 16 vCPUs (AMD EPYC).", "r²SCAN+U single point (36 atoms, 98 k-points, spin-polarised): 78 s on 16 vCPUs (AMD EPYC).", "Together these used 36 vCPU-minutes."]}}